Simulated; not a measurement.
{"series": "Ions by the loss of H from MH(NHMe)2, in the gas", "what_changes": "the central atom, M", "about": "These values are gathered from the members' own records, and the series may have further members that aren't given here. A pair of members is compared in the methods that have both. The methods disagree on it if two put it in opposite orders, each by more than any stated margin, and it's otherwise too close to tell if one is within that margin. Signs are counted likewise. A percentage is null where the mean size is within the margin. Agreement between methods doesn't show that they're right.", "quantities": [{"quantity": "the threshold at 0 K of dissociative attachment, with the electron on what is lost, in eV", "methods_and_checks": ["A threshold is the least energy that an electron has to bring for the parts at rest, with no barrier or resonance calculated, and a negative one means that the step gives out energy. Single points in PySCF, in a triple-zeta basis with diffuse functions (quadruple zeta for CCSD(T)), on ωB97X-D3(BJ) structures, with a shared spin–orbit shift and, unless the value is vertical, zero-point energy. A member may never have been made. Each ion has the lowest form that any start reached. Other isomers weren't searched for, and may lie lower. Thresholds of attachment aren't checked against measurements."], "members": [{"member": "e⁻ + ScH(NHMe)2 → Sc(NHMe)2 + H⁻", "ωB97M-V": 2.48, "PBE0-D3(BJ)": 2.44, "r²SCAN-D4": 2.41, "B2GP-PLYP-D3(BJ)": 2.59, "CCSD(T)": 2.47}, {"member": "e⁻ + YH(NHMe)2 → Y(NHMe)2 + H⁻", "ωB97M-V": 2.38, "PBE0-D3(BJ)": 2.3, "r²SCAN-D4": 2.27, "B2GP-PLYP-D3(BJ)": 2.43, "CCSD(T)": 2.29}, {"member": "e⁻ + LaH(NHMe)2 → La(NHMe)2 + H⁻", "ωB97M-V": 2.25, "PBE0-D3(BJ)": 2.18, "r²SCAN-D4": 2.15, "B2GP-PLYP-D3(BJ)": 2.28, "CCSD(T)": 2.13}, {"member": "e⁻ + BH(NHMe)2 → B(NHMe)2 + H⁻", "ωB97M-V": 3.89, "PBE0-D3(BJ)": 3.8, "r²SCAN-D4": 3.67, "B2GP-PLYP-D3(BJ)": 4.0, "CCSD(T)": 3.87}, {"member": "e⁻ + PH(NHMe)2 → P(NHMe)2 + H⁻", "ωB97M-V": 2.54, "PBE0-D3(BJ)": 2.57, "r²SCAN-D4": 2.45, "B2GP-PLYP-D3(BJ)": 2.69, "CCSD(T)": 2.58}, {"member": "e⁻ + AsH(NHMe)2 → As(NHMe)2 + H⁻", "ωB97M-V": 2.16, "PBE0-D3(BJ)": 2.24, "r²SCAN-D4": 2.14, "B2GP-PLYP-D3(BJ)": 2.34, "CCSD(T)": 2.24}, {"member": "e⁻ + SbH(NHMe)2 → Sb(NHMe)2 + H⁻", "ωB97M-V": 1.97, "PBE0-D3(BJ)": 2.06, "r²SCAN-D4": 1.96, "B2GP-PLYP-D3(BJ)": 2.15, "CCSD(T)": 2.04}], "agreement": {"margin": 0.05, "all methods": {"on_each_member's_sign": {"agree": 7, "disagree": 0}, "on_each_pair's_order": {"agree": 18, "disagree": 1, "too_close_to_tell": 2}}, "PBE0-D3(BJ) against ωB97M-V": {"on_each_member's_sign": {"agree": 7, "disagree": 0}, "on_each_pair's_order": {"agree": 20, "disagree": 1}, "mean_difference": -0.0114, "mean_absolute_difference_as_percent_of_the_mean_size": 2.7, "mean_absolute_difference_in_changes_between_members_as_percent_of_their_mean_size": 14.2}, "r²SCAN-D4 against ωB97M-V": {"on_each_member's_sign": {"agree": 7, "disagree": 0}, "on_each_pair's_order": {"agree": 19, "disagree": 0, "too_close_to_tell": 2}, "mean_difference": -0.0886, "mean_absolute_difference_as_percent_of_the_mean_size": 3.5, "mean_absolute_difference_in_changes_between_members_as_percent_of_their_mean_size": 12.4}, "B2GP-PLYP-D3(BJ) against ωB97M-V": {"on_each_member's_sign": {"agree": 7, "disagree": 0}, "on_each_pair's_order": {"agree": 20, "disagree": 1}, "mean_difference": 0.116, "mean_absolute_difference_as_percent_of_the_mean_size": 4.6, "mean_absolute_difference_in_changes_between_members_as_percent_of_their_mean_size": 11.1}, "CCSD(T) against ωB97M-V": {"on_each_member's_sign": {"agree": 7, "disagree": 0}, "on_each_pair's_order": {"agree": 19, "disagree": 1, "too_close_to_tell": 1}, "mean_difference": -0.00714, "mean_absolute_difference_as_percent_of_the_mean_size": 2.4, "mean_absolute_difference_in_changes_between_members_as_percent_of_their_mean_size": 14.5}}}, {"quantity": "the threshold at 0 K of dissociative ionisation, in eV", "methods_and_checks": ["A threshold is the least energy that an electron has to bring for the parts at rest, with no barrier or resonance calculated, and a negative one means that the step gives out energy. Single points in PySCF, in a triple-zeta basis with diffuse functions (quadruple zeta for CCSD(T)), on ωB97X-D3(BJ) structures, with a shared spin–orbit shift and, unless the value is vertical, zero-point energy. A member may never have been made. Each ion has the lowest form that any start reached. Other isomers weren't searched for, and may lie lower. The check that follows covers only the members that are marked as within it. On 16 measured thresholds of dissociative ionisation (of halomethanes, three hydrides and three carbonyls), ωB97M-V is off by a mean of 0.25 eV (2.1%), which passes the limit of 3% that was set beforehand, as do its trends."], "members": [{"member": "e⁻ + ScH(NHMe)2 → Sc(NHMe)2⁺ + H + 2 e⁻", "ωB97M-V": 8.69, "PBE0-D3(BJ)": 8.5, "r²SCAN-D4": 8.46, "B2GP-PLYP-D3(BJ)": 8.61, "CCSD(T)": 8.78}, {"member": "e⁻ + YH(NHMe)2 → Y(NHMe)2⁺ + H + 2 e⁻", "ωB97M-V": 8.34, "PBE0-D3(BJ)": 8.16, "r²SCAN-D4": 8.16, "B2GP-PLYP-D3(BJ)": 8.23, "CCSD(T)": 8.37}, {"member": "e⁻ + LaH(NHMe)2 → La(NHMe)2⁺ (rearranged) + H + 2 e⁻", "note": "La(NHMe)2⁺ has 1 new La–H contact at a bonding distance (2.69 Å). So this value isn't comparable with an intact ion's.", "ωB97M-V": 7.58, "PBE0-D3(BJ)": 7.43, "r²SCAN-D4": 7.44, "B2GP-PLYP-D3(BJ)": 7.46, "CCSD(T)": 7.54}, {"member": "e⁻ + BH(NHMe)2 → B(NHMe)2⁺ + H + 2 e⁻", "ωB97M-V": 9.87, "PBE0-D3(BJ)": 9.83, "r²SCAN-D4": 9.87, "B2GP-PLYP-D3(BJ)": 9.81, "CCSD(T)": 9.96}, {"member": "e⁻ + PH(NHMe)2 → P(NHMe)2⁺ + H + 2 e⁻", "ωB97M-V": 8.76, "PBE0-D3(BJ)": 8.77, "r²SCAN-D4": 8.74, "B2GP-PLYP-D3(BJ)": 8.69, "CCSD(T)": 8.82}, {"member": "e⁻ + AsH(NHMe)2 → As(NHMe)2⁺ + H + 2 e⁻", "ωB97M-V": 8.79, "PBE0-D3(BJ)": 8.72, "r²SCAN-D4": 8.7, "B2GP-PLYP-D3(BJ)": 8.66, "CCSD(T)": 8.81}], "agreement": {"margin": 0.05, "all methods": {"on_each_member's_sign": {"agree": 6, "disagree": 0}, "on_each_pair's_order": {"agree": 12, "disagree": 0, "too_close_to_tell": 3}}, "PBE0-D3(BJ) against ωB97M-V": {"on_each_member's_sign": {"agree": 6, "disagree": 0}, "on_each_pair's_order": {"agree": 14, "disagree": 0, "too_close_to_tell": 1}, "mean_difference": -0.103, "mean_absolute_difference_as_percent_of_the_mean_size": 1.2, "mean_absolute_difference_in_changes_between_members_as_percent_of_their_mean_size": 11.7}, "r²SCAN-D4 against ωB97M-V": {"on_each_member's_sign": {"agree": 6, "disagree": 0}, "on_each_pair's_order": {"agree": 14, "disagree": 0, "too_close_to_tell": 1}, "mean_difference": -0.11, "mean_absolute_difference_as_percent_of_the_mean_size": 1.3, "mean_absolute_difference_in_changes_between_members_as_percent_of_their_mean_size": 13.1}, "B2GP-PLYP-D3(BJ) against ωB97M-V": {"on_each_member's_sign": {"agree": 6, "disagree": 0}, "on_each_pair's_order": {"agree": 13, "disagree": 0, "too_close_to_tell": 2}, "mean_difference": -0.095, "mean_absolute_difference_as_percent_of_the_mean_size": 1.1, "mean_absolute_difference_in_changes_between_members_as_percent_of_their_mean_size": 4.1}, "CCSD(T) against ωB97M-V": {"on_each_member's_sign": {"agree": 6, "disagree": 0}, "on_each_pair's_order": {"agree": 12, "disagree": 0, "too_close_to_tell": 3}, "mean_difference": 0.0417, "mean_absolute_difference_as_percent_of_the_mean_size": 0.6, "mean_absolute_difference_in_changes_between_members_as_percent_of_their_mean_size": 6.9}}}, {"quantity": "the threshold at 0 K of dissociative attachment, with the electron on what remains, in eV", "methods_and_checks": ["A threshold is the least energy that an electron has to bring for the parts at rest, with no barrier or resonance calculated, and a negative one means that the step gives out energy. Single points in PySCF, in a triple-zeta basis with diffuse functions (quadruple zeta for CCSD(T)), on ωB97X-D3(BJ) structures, with a shared spin–orbit shift and, unless the value is vertical, zero-point energy. A member may never have been made. Each ion has the lowest form that any start reached. Other isomers weren't searched for, and may lie lower. Thresholds of attachment aren't checked against measurements."], "members": [{"member": "e⁻ + ScH(NHMe)2 → Sc(NHMe)2⁻ + H", "ωB97M-V": 2.6, "PBE0-D3(BJ)": 2.46, "r²SCAN-D4": 2.59, "B2GP-PLYP-D3(BJ)": 2.48, "CCSD(T)": 2.38}, {"member": "e⁻ + YH(NHMe)2 → Y(NHMe)2⁻ + H", "ωB97M-V": 2.38, "PBE0-D3(BJ)": 2.22, "r²SCAN-D4": 2.35, "B2GP-PLYP-D3(BJ)": 2.2, "CCSD(T)": 2.1}, {"member": "e⁻ + LaH(NHMe)2 → La(NHMe)2⁻ + H", "ωB97M-V": 2.38, "PBE0-D3(BJ)": 2.2, "r²SCAN-D4": 2.26, "B2GP-PLYP-D3(BJ)": 2.16, "CCSD(T)": 2.06}, {"member": "e⁻ + BH(NHMe)2 → B(NHMe)2⁻ + H", "ωB97M-V": 4.48, "PBE0-D3(BJ)": 4.37, "r²SCAN-D4": 4.35, "B2GP-PLYP-D3(BJ)": 4.45, "CCSD(T)": 4.37}, {"member": "e⁻ + PH(NHMe)2 → P(NHMe)2⁻ + H", "ωB97M-V": 2.77, "PBE0-D3(BJ)": 2.73, "r²SCAN-D4": 2.72, "B2GP-PLYP-D3(BJ)": 2.75, "CCSD(T)": 2.73}, {"member": "e⁻ + AsH(NHMe)2 → As(NHMe)2⁻ + H", "ωB97M-V": 2.11, "PBE0-D3(BJ)": 2.1, "r²SCAN-D4": 2.11, "B2GP-PLYP-D3(BJ)": 2.1, "CCSD(T)": 2.1}], "agreement": {"margin": 0.05, "all methods": {"on_each_member's_sign": {"agree": 6, "disagree": 0}, "on_each_pair's_order": {"agree": 12, "disagree": 0, "too_close_to_tell": 3}}, "PBE0-D3(BJ) against ωB97M-V": {"on_each_member's_sign": {"agree": 6, "disagree": 0}, "on_each_pair's_order": {"agree": 14, "disagree": 0, "too_close_to_tell": 1}, "mean_difference": -0.107, "mean_absolute_difference_as_percent_of_the_mean_size": 3.8, "mean_absolute_difference_in_changes_between_members_as_percent_of_their_mean_size": 9.4}, "r²SCAN-D4 against ωB97M-V": {"on_each_member's_sign": {"agree": 6, "disagree": 0}, "on_each_pair's_order": {"agree": 14, "disagree": 0, "too_close_to_tell": 1}, "mean_difference": -0.0567, "mean_absolute_difference_as_percent_of_the_mean_size": 2.0, "mean_absolute_difference_in_changes_between_members_as_percent_of_their_mean_size": 7.6}, "B2GP-PLYP-D3(BJ) against ωB97M-V": {"on_each_member's_sign": {"agree": 6, "disagree": 0}, "on_each_pair's_order": {"agree": 14, "disagree": 0, "too_close_to_tell": 1}, "mean_difference": -0.0967, "mean_absolute_difference_as_percent_of_the_mean_size": 3.5, "mean_absolute_difference_in_changes_between_members_as_percent_of_their_mean_size": 12.2}, "CCSD(T) against ωB97M-V": {"on_each_member's_sign": {"agree": 6, "disagree": 0}, "on_each_pair's_order": {"agree": 12, "disagree": 0, "too_close_to_tell": 3}, "mean_difference": -0.163, "mean_absolute_difference_as_percent_of_the_mean_size": 5.9, "mean_absolute_difference_in_changes_between_members_as_percent_of_their_mean_size": 18.0}}}]}